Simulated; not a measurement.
{"formula": "RbBiMnI6", "space_group": "P312", "property": "Bader charges", "method": {"name": "r²SCAN+U+rVV10 (U = 1.7 eV on Mn), with Bader's analysis of the density", "program": "our DFT code", "known_error": "In our tests on over 100 crystals, our DFT code's and VASP's mean charges of an element differed by 0.01 e in the median, and by about 0.3 e at most, in perchlorates, where our DFT code's match a calculation with all the electrons."}, "notes": ["A Bader charge is not an oxidation state: in a salt it's usually smaller, and in an alloy it also counts how the atoms share the space.", "Our own script averages the atoms' charges, and gives any maximum of the density on a bond between two like atoms of a non-metal or metalloid to those atoms.", "The values leave out spin–orbit coupling.", "The remaining notes are on the crystal's structure and ground state.", "In our tests on five chlorides and bromides, the gap in r²SCAN with a U was up to 1.5 eV too narrow.", "With spin–orbit coupling a gap in r²SCAN+U+rVV10 is usually too narrow, so it needn't be nearer the real one than the gap without.", "r²SCAN+U+rVV10 can choose the wrong magnetic order, or give one to a crystal that really has none."], "caution": "The crystal's structure or ground state is in some doubt; see the notes after the results.", "structure": {"cell": {"a": 7.744, "c": 7.7}, "sites": [["Rb", "1a", 0, 0, 0], ["Bi", "1d", "1/3", "2/3", 0.5], ["Mn", "1f", "2/3", "1/3", 0.5], ["I", "6l", 0.3797, 0.016, 0.2741]], "relaxed_in": "r²SCAN+U+rVV10 (U = 1.7 eV on Mn)", "starting_structure": "a calculated one from the Alexandria database"}, "values": {"mean_charges_e": {"Rb": 0.83, "Bi": 1.22, "Mn": 1.23, "I": -0.55}, "mean_basin_volumes_Å3": {"Rb": 30.3, "Bi": 24.6, "Mn": 13.8, "I": 53.2}}, "ground_state": {"method": "r²SCAN+U+rVV10", "program": "our DFT code", "energy_above_hull_meV_per_atom": 41, "magnetic_order": "antiferromagnetic"}, "notes_on_the_results": {"notes": ["The basins leave out 3% of the cell, where the density is under 0.001 electrons per bohr³.", "The remaining notes are on the crystal's structure and ground state.", "The spins lie 7.7 Å or more apart and hardly couple, so they would be paramagnetic at all but the lowest temperatures.", "The ground state's band edges weren't searched for again with spin–orbit coupling, so its gap with that may be too wide."]}, "run_times": {"this_property": ["Our DFT code, r²SCAN+U+rVV10 single point with Bader charges (18 atoms, 96 k-points, spin-polarised): 2.6 min on 16 vCPUs (Intel Xeon)."]}}